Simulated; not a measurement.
{"formula": "La2Si", "space_group": "C2/m", "property": "Bader charges", "method": {"name": "r²SCAN, with Bader's analysis of the density", "program": "our DFT code", "known_error": "In our tests on over 100 crystals, our DFT code's and VASP's mean charges of an element differed by 0.01 e in the median, and by about 0.3 e at most, in perchlorates, where our DFT code's match a calculation with all the electrons."}, "notes": ["Sites are numbered by element in the order of the structure's list, and are given only where an element's atoms differ by 0.05 e or more.", "A Bader charge is not an oxidation state: in a salt it's usually smaller, and in an alloy it also counts how the atoms share the space.", "Our own script averages the atoms' charges, and gives any maximum of the density on a bond between two like atoms of a non-metal or metalloid to those atoms.", "Electrons between the atoms, as in an electride, count as an atom's unless the density has a maximum there."], "caution": "The crystal's structure or ground state is in some doubt; see the notes after the results.", "structure": {"cell": {"a": 11.888, "b": 4.395, "c": 8.819, "beta": 127.52}, "sites": [["La", "4i", 0.0808, 0, 0.3623], ["La", "4i", 0.3282, 0, 0.9341], ["Si", "4i", 0.3792, 0, 0.3515]], "relaxed_in": "r²SCAN", "starting_structure": "a calculated one from the Alexandria database"}, "values": {"mean_charges_e": {"La": 0.77, "Si": -1.54}, "charges_of_unlike_sites_e": {"La1": 1.03, "La2": 0.51}, "mean_basin_volumes_Å3": {"La": 30.9, "Si": 29.5}}, "ground_state": {"method": "r²SCAN", "program": "our DFT code", "energy_above_hull_meV_per_atom": 35, "magnetic_order": "antiferromagnetic"}, "notes_on_the_results": {"notes": ["The remaining notes are on the crystal's structure and ground state.", "Another structure of this formula, one from Alexandria in space group P-62m, lies 29 meV per atom below the crystal.", "Only some starts reach its moments, and DFT often gives such a metal moments that the real one lacks, so this one's may not be real."]}, "run_times": {"this_property": ["Our DFT code, r²SCAN single point with Bader charges, 2 runs (12 atoms, 288 k-points, spin-polarised): 4.3 to 6.8 min each on 16 vCPUs (Intel Xeon)."]}}